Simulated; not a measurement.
{"formula": "Ge5Se6", "space_group": "C2/m", "property": "phonon spectrum", "method": {"name": "harmonic phonons by finite displacements in r²SCAN", "program": "Our DFT code for the forces and phonopy 4.13 for the dynamical matrices, with our own scripts for the force constants, their interpolation and the sums", "known_error": "In our tests of r²SCAN, 11 of 136 crystals with a measured structure had an imaginary mode, and in 7 crystals whose lowest mode was at 20i to 73i cm⁻¹, VASP's lay within 9 cm⁻¹ of it. Those tests had phonopy's usual interpolation, and not this one, which hasn't been tested against measurement. It's least sure for the softest sound waves, which it can make too stiff or too soft, above all in layers, chains or molecules."}, "notes": ["The force constants are from frozen waves at 6 distinct wavevectors, on a superlattice that is at least 13 Å across.", "The electrons are smeared by 0.15 eV, which weakens any anomaly that comes from the Fermi surface.", "The zone's boundary is listed only where a wave doubles the cell.", "In a metal an imaginary mode can depend on the functional: in our test on a compound without moments, one of about 70i cm⁻¹ in r²SCAN was a real 75 in PBEsol.", "The k-points can move a metal's low modes far: in our tests a denser mesh raised one by half in one metal, and made a large imaginary one real in another.", "A negative frequency is an imaginary one.", "Wavevectors q are in the reciprocal axes of the conventional cell. After ≡ comes the shortest equivalent one."], "caution": "Some of these results are doubtful; see the notes after them.", "structure": {"cell": {"a": 6.703, "b": 11.729, "c": 6.752, "beta": 109.16}, "sites": [["Ge", "2a", 0, 0, 0], ["Ge", "4g", 0, 0.3206, 0], ["Ge", "4h", 0, 0.1548, 0.5], ["Se", "4i", 0.2404, 0, 0.7431], ["Se", "8j", 0.2434, 0.1685, 0.2447]], "relaxed_in": "r²SCAN", "starting_structure": "a calculated one from the Alexandria database"}, "values": {"has_imaginary_modes": true, "most_imaginary_frequency_cm-1": -45, "most_imaginary_at": "Γ", "highest_frequency_cm-1": 211, "optical_frequencies_at_gamma_cm-1": [-45, -15, 43, 48, 65, 73, 75, 84, 85, 90, 91, 96, 103, 105, 110, 113, 118, 127, 127, 130, 132, 139, 144, 147, 148, 153, 155, 169, 175, 211], "frequencies_at_zone_boundary_cm-1": {"q = (1, 0, 0) ≡ (0, 1, 0)": [-32, 16, 45, 47, 49, 56, 56, 66, 81, 83, 86, 86, 90, 96, 99, 104, 105, 106, 114, 118, 122, 128, 130, 141, 142, 146, 147, 149, 149, 158, 166, 180, 210], "q = (1/2, 1/2, 1/2)": [14, 25, 40, 52, 54, 64, 65, 66, 74, 77, 83, 86, 89, 93, 95, 101, 104, 108, 110, 112, 121, 126, 130, 135, 144, 145, 150, 152, 153, 165, 174, 181, 206], "q = (1/2, 1/2, 0)": [29, 46, 52, 61, 63, 69, 70, 75, 80, 81, 82, 83, 88, 92, 105, 106, 107, 112, 115, 118, 121, 125, 130, 131, 134, 136, 143, 154, 164, 165, 168, 175, 183], "q = (0, 0, 1/2)": [45, 47, 59, 65, 69, 72, 76, 76, 81, 84, 84, 88, 94, 96, 97, 103, 103, 106, 118, 122, 126, 130, 130, 130, 132, 133, 138, 152, 164, 165, 171, 173, 199], "q = (1, 0, 1/2) ≡ (0, 1, 1/2)": [48, 57, 59, 59, 60, 66, 66, 70, 72, 73, 73, 86, 93, 96, 97, 110, 113, 113, 119, 121, 123, 125, 126, 126, 130, 136, 136, 156, 164, 166, 173, 173, 177]}, "dispersion_cm-1": {"(ζ, 0, 0)": {"ζ = 0": [-45, -15, 0, 0, 0, 43, 49, 65, 73, 75, 84, 85, 90, 91, 96, 103, 105, 110, 113, 118, 127, 127, 130, 132, 139, 144, 147, 148, 153, 155, 169, 175, 211], "ζ = 1/2*": [49, 53, 56, 60, 67, 69, 74, 74, 78, 81, 85, 88, 89, 97, 99, 102, 105, 110, 111, 120, 120, 123, 126, 129, 133, 137, 141, 156, 160, 163, 173, 174, 182], "ζ = 1": [-32, 16, 45, 47, 49, 56, 56, 66, 81, 83, 86, 86, 90, 96, 99, 104, 105, 106, 114, 118, 122, 128, 130, 141, 142, 146, 147, 149, 149, 158, 166, 180, 210]}, "(0, ζ, 0)": {"ζ = 0": [-45, -15, 0, 0, 0, 43, 49, 65, 73, 75, 84, 85, 90, 91, 96, 103, 105, 110, 113, 118, 127, 127, 130, 132, 139, 144, 147, 148, 153, 155, 169, 175, 211], "ζ = 1/2*": [-33, 23, 32, 39, 47, 68, 69, 72, 73, 78, 80, 84, 84, 96, 99, 100, 106, 107, 110, 116, 121, 123, 134, 135, 137, 142, 143, 145, 147, 157, 181, 188, 200], "ζ = 1": [-32, 16, 45, 47, 49, 56, 56, 66, 81, 83, 86, 86, 90, 96, 99, 104, 105, 106, 114, 118, 122, 128, 130, 141, 142, 146, 147, 149, 149, 158, 166, 180, 210]}, "(0, 0, ζ)": {"ζ = 0": [-45, -15, 0, 0, 0, 43, 49, 65, 73, 75, 84, 85, 90, 91, 96, 103, 105, 110, 113, 118, 127, 127, 130, 132, 139, 144, 147, 148, 153, 155, 169, 175, 211], "ζ = 1/4*": [26, 30, 37, 60, 65, 69, 73, 75, 78, 85, 85, 87, 90, 93, 94, 99, 103, 105, 112, 115, 116, 122, 134, 135, 137, 139, 141, 143, 160, 162, 169, 173, 207], "ζ = 1/2": [45, 47, 59, 65, 69, 72, 76, 76, 81, 84, 84, 88, 94, 96, 97, 103, 103, 106, 118, 122, 126, 130, 130, 130, 132, 133, 138, 152, 164, 165, 171, 173, 199]}}, "density_of_states": {"bin_width_cm-1": 20, "percent_of_modes": [0, 3, 9, 17, 17, 17, 15, 11, 6, 5, 1], "percent_imaginary": 0.1}, "mean_frequency_cm-1": null, "zero_point_energy_meV_per_atom": null, "vibrational_entropy_J_per_K_mol_atoms": null, "isochoric_heat_capacity_J_per_K_mol_atoms": null}, "ground_state": {"method": "r²SCAN", "program": "our DFT code", "energy_above_hull_meV_per_atom": 113, "magnetic_order": "none"}, "notes_on_the_results": {"notes": ["For the interpolation, each force constant is shared among its pair's periodic images, with weights that fall as the seventh power of their distance, and the shares are then adjusted to meet Born and Huang's conditions of rotational invariance and zero stress. That leaves the modes at the superlattice's own wavevectors as they were calculated.", "The imaginary modes weren't calculated again with more k-points, although too few can make one where the bands are steep.", "There are imaginary modes at 2 of the 6 wavevectors that were calculated. The lowest calculated mode is 45i cm⁻¹ at Γ. It has 58% of its kinetic energy on Ge and 42% on Se, and moves the atoms mostly along c. Ge moves furthest. So the crystal, as calculated, would distort at 0 K, unless zero-point motion prevents it. Heat can make such a structure stable, which harmonic phonons can't show.", "The sums over the modes don't count as values, since they need every mode to be real. With every imaginary mode, which is 0.1% of all, taken as a real one of the same size, the sums over the zone give a mean frequency of 107 cm⁻¹, a zero-point energy of 20.0 meV per atom, and at 298 K an entropy of 43.7 and a heat capacity of 24.3 J/(K·mol of atoms).", "The dispersion's lines are in the reciprocal axes of the conventional cell, and run from Γ up to the wave that doubles the primitive cell. A point with * is interpolated, which is least sure for the lowest branches, and can make a real mode imaginary, or an imaginary one real."]}, "run_times": {"this_property": ["Our DFT code, r²SCAN single point, 90 runs: from 16 s (11 atoms, 256 k-points) to 70 s (22 atoms, 128 k-points) on 16 vCPUs, summing to 69 min.", "phonopy, phonon spectrum and thermal properties from given force constants (11 atoms): 2 s on 4 vCPUs (AMD EPYC).", "phonopy, phonon spectrum and thermal properties from given force constants (11 atoms): 3 s on 1 vCPU (Intel Xeon).", "phonopy, phonon density of states from given force constants (11 atoms): 1 s on 1 vCPU (Intel Xeon).", "phonopy, phonon dispersion from given force constants (11 atoms): 1 s on 1 vCPU (Intel Xeon).", "Together these used 18 vCPU-hours."]}}